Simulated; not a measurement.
{"formula": "HfZrCo2Sb2", "space_group": "Pm", "property": "effective masses", "method": {"name": "r²SCAN without spin–orbit coupling or phonons, as the bare bands' conductivity masses, averaged over each edge's carriers at 300 K", "program": "The DFT code and BoltzTraP2 26.3.1", "known_error": "We have no test on the edges of a gap that may lie between d levels, whose masses depend strongly on the functional."}, "notes": ["A carrier's mass is the harmonic mean over directions.", "The distance to the next band is the least at one k-point, among the states within 0.1 eV of the edge.", "Coordinates of k are in the reciprocal axes of the conventional cell.", "The remaining notes are on the crystal's structure and ground state.", "The gap in r²SCAN is typically 20 to 30% too narrow, by our tests."], "caution": "Some of these results are doubtful; see the notes after them.", "structure": {"cell": {"a": 8.552, "b": 4.275, "c": 12.828, "beta": 109.47}, "sites": [["Hf", "1a", 0, 0, 0], ["Hf", "1a", 0.25, 0, 0.4999], ["Hf", "1a", 0.5, 0, 0.9996], ["Hf", "1b", 0.125, 0.5, 0.7499], ["Zr", "1a", 0.7501, 0, 0.5], ["Zr", "1b", 0.3749, 0.5, 0.2497], ["Zr", "1b", 0.6252, 0.5, 0.75], ["Zr", "1b", 0.8751, 0.5, 0.2501], ["Co", "1a", 0.1876, 0, 0.8749], ["Co", "1a", 0.4367, 0, 0.3751], ["Co", "1a", 0.6878, 0, 0.8756], ["Co", "1a", 0.9387, 0, 0.3754], ["Co", "1b", 0.0622, 0.5, 0.124], ["Co", "1b", 0.3116, 0.5, 0.6249], ["Co", "1b", 0.5618, 0.5, 0.1238], ["Co", "1b", 0.8138, 0.5, 0.6256], ["Sb", "1a", 0.1249, 0, 0.2497], ["Sb", "1a", 0.3737, 0, 0.7499], ["Sb", "1a", 0.6246, 0, 0.2491], ["Sb", "1a", 0.8769, 0, 0.7509], ["Sb", "1b", 0.0017, 0.5, 0.5007], ["Sb", "1b", 0.2496, 0.5, 0.999], ["Sb", "1b", 0.4987, 0.5, 0.5001], ["Sb", "1b", 0.75, 0.5, 0.9999]], "relaxed_in": "r²SCAN", "starting_structure": "a calculated one from the Open Quantum Materials Database"}, "values": {"electron_mass_mₑ": 1.4, "electron_masses_by_direction_mₑ": {"along b": 1.4, "at 2° from a": 1.4, "at 2° from the normal to the ab plane": 1.5}, "electron_density_of_states_mass_mₑ": 3.8, "effective_density_of_conduction_states_at_300_K_per_cm3": 1.8e+20, "conduction_bottom_at": "Γ", "distance_to_the_next_conduction_band_eV": 0.0, "hole_mass_mₑ": 1.4, "hole_masses_by_direction_mₑ": {"along b": 1.4, "along a": 1.4, "normal to the ab plane": 1.5}, "hole_density_of_states_mass_mₑ": 4.1, "effective_density_of_valence_states_at_300_K_per_cm3": 2.1e+20, "valence_top_at": "zone-boundary point k = (0, 0, 0.5)", "distance_to_the_next_valence_band_eV": 0.0}, "ground_state": {"method": "r²SCAN", "program": "dft", "energy_above_hull_meV_per_atom": 0, "magnetic_order": "none"}, "notes_on_the_results": {"notes": ["HSE06 puts the valence top at Γ, so the holes' masses may differ from these.", "A check of the slopes at some points suggests that the interpolation makes the holes about 12% too heavy."]}, "run_times": {"this_property": ["r²SCAN single point with band energies, 6 runs (24 atoms, 24 k-points): from 37 s (bands at 39 k-points) to 3.3 min (bands at 320 k-points) on 16 vCPUs (AMD EPYC), summing to 13 min.", "BoltzTraP2, band interpolation and Boltzmann transport (24 atoms, 15 bands, 809 irreducible k-points): 28 s on 4 vCPUs (AMD EPYC).", "Together these used 3.5 vCPU-hours."]}}